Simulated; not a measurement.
{"property": "energy of a planar fault", "host": "Ge", "host_structure": "diamond-cubic", "fault": "coherent twin boundary on (1 1 1)", "condition": "2×10²⁰ free electrons per cm³", "series": ["The coherent twin boundary on (1 1 1) in diamond-cubic Ge, by free carriers"], "definition": "The energy is the excess over the perfect crystal, for each unit of the fault's area. The carriers have a uniform background of opposite charge in place of dopants, in the neutral crystal's lattice. The smearing weakens their binding, and a deep level can draw only on the carriers of this short cell.", "method": "r²SCAN, with plane waves and PAW, in a periodic cell of 44 atoms with no vacuum, and two boundaries in its 72 Å. The stacking defines the structure, so none was searched for. The atoms and the cell relaxed along the normal, keeping the threefold symmetry. The plane waves faded out smoothly about a cutoff of 360 eV, with Gaussian smearing of 0.1 eV, and energies are taken to zero width. It was relaxed on 13×13×1 k-points, and its energy is on 25×25×2. The DFT code's search for lower electronic states ran on each final structure, and included magnetic ones. HSE06, PBEsol and LDA repeated it as single points on r²SCAN's structures, at 300, 300 and 300 eV. The structures were scaled by 1.000 for PBEsol and 0.991 for LDA, which brings the pure host to that functional's own volume. HSE06 took the coarser mesh, and its energies add r²SCAN's change from that to the finer one. There is no spin–orbit coupling, and no vibration or temperature. Neighbours are listed out to 3.00 Å, or to 1.22 times the nearest one's distance if that is more.", "known_errors": "Against measured intrinsic, I2 and single Shockley faults in 20 semiconductors, the median error was 10% (6 mJ/m²) in r²SCAN, 11% in HSE06, 18% in PBEsol and 29% in LDA. r²SCAN missed by a factor of 1.7 to 4.6 in ZnO, where it was low, and in GaN, InN, BeO, ZnS and ZnSe, where it was high. Other stackings' energies weren't checked. Cells half as long again moved 14 faults' energies by 1.2 mJ/m² (0.5%) on average, and at most by 9 (2.5%). The effect of strain or of carriers hasn't been checked against measurements.", "fault_energy_mJ_per_m2": {"r2SCAN": 35.9, "HSE06": 31.1, "PBEsol": 32.1, "LDA": 31.9}, "agreement": "The methods agree on the sign. They span 4.8, or 15% of their mean size.", "at_the_fault_r2SCAN": {"energy_for_each_cell_of_the_plane_meV": 31.3, "area_of_that_cell_ang2": 13.95, "on_the_coarser_mesh_mJ_per_m2": 36.7, "expansion_along_the_normal_ang": 0.012, "layers_by_cubic_or_hexagonal_stacking": "ccccchcccccccccchccccc", "nearest_inequivalent_atoms": [{"element": "Ge", "height_ang": -5.33, "stacking": "cubic", "neighbours_ang": "4 Ge at 2.458", "bader_charge_e": 0.0}, {"element": "Ge", "height_ang": -4.51, "stacking": "cubic", "neighbours_ang": "4 Ge at 2.457", "bader_charge_e": 0.0}, {"element": "Ge", "height_ang": -2.06, "stacking": "cubic", "neighbours_ang": "1 Ge at 2.454, 3 Ge at 2.459", "bader_charge_e": 0.0}, {"element": "Ge", "height_ang": -1.24, "stacking": "hexagonal", "neighbours_ang": "3 Ge at 2.459, 1 Ge at 2.478", "bader_charge_e": -0.01}]}, "perfect_crystal_r2SCAN": {"space_group": "Fd-3m (227)", "unstrained_cell_to_which_the_indices_refer": {"a_ang": 5.677, "b_ang": 5.677, "c_ang": 5.677, "alpha": 90.0, "beta": 90.0, "gamma": 90.0}, "bulk_modulus_at_fixed_shape_and_sites_GPa": 72, "unstrained_gap_eV": 0.36, "atoms": [{"element": "Ge", "neighbours_ang": "4 Ge at 2.458", "bader_charge_e": 0.0}]}, "structure_r2SCAN": {"space_group": "P6_3/mmc (194)", "cell_ang": [[4.014, 0.0, 0.0], [2.007, 3.476, 0.0], [0.0, 0.0, 72.127]], "atoms_ang": ["Ge 0.000 0.000 -0.012", "Ge 0.000 0.000 2.446", "Ge 4.014 2.317 3.265", "Ge 4.014 2.317 5.724", "Ge 2.007 1.159 6.543", "Ge 2.007 1.159 9.001", "Ge 0.000 0.000 9.820", "Ge 0.000 0.000 12.278", "Ge 4.014 2.317 13.096", "Ge 4.014 2.317 15.550", "Ge 2.007 1.159 16.371", "Ge 2.007 1.159 18.849", "Ge 4.014 2.317 19.670", "Ge 4.014 2.317 22.125", "Ge 0.000 0.000 22.943", "Ge 0.000 0.000 25.401", "Ge 2.007 1.159 26.220", "Ge 2.007 1.159 28.678", "Ge 4.014 2.317 29.497", "Ge 4.014 2.317 31.955", "Ge 0.000 0.000 32.774", "Ge 0.000 0.000 35.232", "Ge 2.007 1.159 36.052", "Ge 2.007 1.159 38.510", "Ge 4.014 2.317 39.329", "Ge 4.014 2.317 41.787", "Ge 0.000 0.000 42.606", "Ge 0.000 0.000 45.064", "Ge 2.007 1.159 45.883", "Ge 2.007 1.159 48.341", "Ge 4.014 2.317 49.159", "Ge 4.014 2.317 51.614", "Ge 0.000 0.000 52.435", "Ge 0.000 0.000 54.913", "Ge 4.014 2.317 55.734", "Ge 4.014 2.317 58.188", "Ge 2.007 1.159 59.006", "Ge 2.007 1.159 61.464", "Ge 0.000 0.000 62.283", "Ge 0.000 0.000 64.741", "Ge 4.014 2.317 65.560", "Ge 4.014 2.317 68.019", "Ge 2.007 1.159 68.838", "Ge 2.007 1.159 71.296"]}, "notes_on_the_results": {"doubts": ["In HSE06 the DFT code warned of excitonic_instability. That is a numerical caution on a cell with little or no gap, and not a finding."]}, "run_times": ["r²SCAN relaxation of the perfect crystal, in the DFT code (2 atoms): 8 s on 8 vCPUs (AMD EPYC).", "r²SCAN relaxation of a fault, with single points of it and of the perfect crystal, in the DFT code (44 atoms): 453 s on 16 vCPUs (AMD EPYC).", "HSE06 single points on r²SCAN's structures, in the DFT code (44 atoms): 43 s on one H200.", "PBEsol search for the perfect crystal's volume, in the DFT code (2 atoms): 3 s on 8 vCPUs (AMD EPYC).", "PBEsol single points on r²SCAN's structures, in the DFT code (44 atoms): 149 s on 16 vCPUs (AMD EPYC).", "LDA search for the perfect crystal's volume, in the DFT code (2 atoms): 4 s on 8 vCPUs (AMD EPYC).", "LDA single points on r²SCAN's structures, in the DFT code (44 atoms): 147 s on 16 vCPUs (AMD EPYC)."]}